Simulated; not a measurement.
{"formula": "Hf2GeC", "space_group": "P6_3/mmc", "property": "band gap", "method": {"name": "HSE06, without phonons or spin–orbit coupling", "program": "dft", "known_error": "In our tests HSE06 closed several narrow gaps, of up to 0.3 eV, and an optical one of 0.75 eV. A zero can also be false where the real crystal has a lower symmetry."}, "structure": {"cell": {"a": 3.294, "c": 13.472}, "sites": [["Hf", "4f", "1/3", "2/3", 0.5928], ["Ge", "2c", "1/3", "2/3", 0.25], ["C", "2a", 0, 0, 0]], "relaxed_in": "r²SCAN", "starting_structure": "a calculated one, made by putting other elements into a structure from the Materials Project or the Crystallography Open Database and relaxing it with the learned potential PET-OMat"}, "values": {"band_gap_eV": 0.0}, "ground_state": {"method": "r²SCAN", "program": "dft", "energy_above_hull_meV_per_atom": 24, "band_gap_eV": 0.0, "band_gap_with_spin_orbit_eV": 0.0, "magnetic_order": "none"}, "run_times": {"this_property": ["HSE06 single point with band energies (8 atoms, 128 k-points, bands at 5 k-points): 21 s on 16 vCPUs (AMD EPYC)."]}}